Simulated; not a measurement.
{"formula": "Tb2Al", "space_group": "Pnma", "property": "orbital make-up of the electronic states", "method": {"name": "r²SCAN, with Löwdin's projections of the states", "program": "our DFT code", "known_error": "In our tests on 61 crystals, our DFT code and VASP agreed within 0.05 eV on a centre and 1 point on a share nine times in ten, but another choice of orbitals often changes a share by 10 to 60% of itself, and typically moves a centre by 0.1 eV, or by 0.3 for an early metal's d and 0.7 for a metal's p."}, "notes": ["Our DFT code projects the states on free atoms' orbitals, made orthogonal by Löwdin's method, and our own script averages over energy, so counts and shares are approximate.", "A shell's centre is the mean energy of the middle 80% of its filled states, over all its element's atoms, and its marks are the means around their 10% and 90% points. Its count includes its share of the bonds, so a formally empty shell has one too.", "Energies are from the Fermi level, and states are counted down to −17 eV. A shell may have gaps between its marks, so its centre is a mean and needn't be a level. Weight in a distant band can pull a mark far out, and the centre too.", "Densities of states are of both spins, and are converged to about 5%, except beside narrow peaks and in dips. Those at the Fermi level are averaged over about 0.1 eV, so beside a steep edge they take in its tail.", "The rest of the states lies in shells that aren't named, such as most elements' outer s, or in no orbital, as between the atoms. Most metals' empty p shells aren't projected on, so their neighbours' counts and shares take in part of that weight.", "The d shell of Tb is wide enough to take in part of the neighbours' states, so its weight in the filled states and at the Fermi level can be too high.", "The remaining notes are on the crystal's structure and ground state.", "Tb is calculated as trivalent, with its 4f electrons held in the core, so their moment and levels are left out. Its PAW file is pslibrary's, regenerated with an added f projector that was set by agreement with VASP."], "caution": "The crystal's structure or ground state is in some doubt; see the notes after the results.", "values": {"filled_shells": {"Tb 5d": {"electrons_per_atom": 2.1, "centre_eV": -1.52, "lower_mark_eV": -4.2, "upper_mark_eV": -0.2}, "Al 3p": {"electrons_per_atom": 2.3, "centre_eV": -1.73, "lower_mark_eV": -3.3, "upper_mark_eV": -0.6}}, "states_at_the_fermi_level_per_eV_per_atom": 0.77, "mean_states_per_eV_per_atom_in_ranges_from_the_fermi_level": {"−1.5 to 0 eV": 0.81, "−0.3 to 0 eV": 0.77, "0 to 0.3 eV": 1.02, "0 to 1.5 eV": 0.96}, "shares_at_the_fermi_level_percent": {"Tb 5d": 76, "Al 3p": 15, "the rest": 8}, "states_at_the_fermi_level_per_eV_per_atom_of_its_element": {"Tb 5d": 0.89, "Al 3p": 0.35}}, "structure": {"cell": {"a": 6.567, "b": 5.114, "c": 9.479}, "sites": [["Tb", "4c", 0.0253, 0.25, 0.2083], ["Tb", "4c", 0.1911, 0.25, 0.5744], ["Al", "4c", 0.211, 0.25, 0.8975]], "relaxed_in": "r²SCAN", "starting_structure": "a calculated one from the Materials Project"}, "ground_state": {"method": "r²SCAN", "program": "our DFT code", "energy_above_hull_meV_per_atom": 0, "magnetic_order_without_4f_moments": "none"}, "notes_on_the_results": {"notes": ["Within 1.5 eV of the Fermi level the density of states, per eV and atom and averaged over about 0.1 eV, is highest (1.20) at +1.25 eV. Within 1.5 eV of the Fermi level it is lowest (0.43) at −0.50 eV.", "The remaining notes are on the crystal's structure and ground state.", "Learned potentials relaxed some other structures of this formula and put them higher, and DFT didn't calculate them, so one may still be lower."]}, "run_times": {"this_property": ["Our DFT code, r²SCAN single point with density of states (12 atoms, 168 k-points, 910-point k-mesh for the density of states): 26 s on 16 vCPUs (AMD EPYC)."]}}